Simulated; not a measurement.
{"formula": "Sr4PtZr3O12", "space_group": "P-1", "property": "surface energy and band edges", "of": {"face": "(0 0 1)", "terminations": ["Sr2O2, with 2 O at 1.74 Å beneath it as cut", "2 O, with 2 Zr at 0.26 Å beneath it as cut"]}, "method": {"name": "r²SCAN on a slab, with HSE06 for the band edges that are marked so", "program": "dft", "known_error": "In our tests on ten faces, ionisation energies were on average 0.4 eV off in HSE06 and 0.8 in r²SCAN, and up to 1.1 and 1.7 too low (MgO), and seven faces' affinities 0.3 and 0.4 eV off on average, and up to 0.9 and 1.2; the surface energy is untested."}, "notes": ["The cut breaks 18.2 Sr–O (2.51 to 2.96 Å) and 6.1 Zr–O (2.08 to 2.11 Å) bonds per nm², for the two new faces together.", "The slab's two sides differ, so its energy and stress are their means, and any pair of numbers is in the order of the terminations.", "The slab is bare and stoichiometric. A learned potential (PET-OMat) chose its cut and starting positions, from which r²SCAN relaxed it, with its middle held. A reconstruction may have been missed.", "The values leave out spin–orbit coupling.", "The remaining notes are on the crystal's structure and ground state.", "In our tests on compounds of Rh, Ir, Pd, Pt or Au with oxygen or a halogen, the gap in r²SCAN was typically 30 to 50% narrower than HSE06's, which may itself be too wide."], "structure": {"cell": {"a": 5.745, "b": 5.752, "c": 8.155, "alpha": 90.06, "beta": 90.01, "gamma": 90.06}, "sites": [["Sr", "2i", 0.0016, 0.4746, 0.2431], ["Sr", "2i", 0.4957, 0.9778, 0.2435], ["Pt", "1a", 0, 0, 0], ["Zr", "1b", 0, 0, 0.5], ["Zr", "1e", 0.5, 0.5, 0], ["Zr", "1h", 0.5, 0.5, 0.5], ["O", "2i", 0.0609, 0.9885, 0.7547], ["O", "2i", 0.2017, 0.7021, 0.469], ["O", "2i", 0.2253, 0.7334, 0.0307], ["O", "2i", 0.2666, 0.2256, 0.0332], ["O", "2i", 0.2982, 0.2014, 0.4678], ["O", "2i", 0.437, 0.4852, 0.7509]], "relaxed_in": "r²SCAN", "starting_structure": "a guess, made by putting other elements into another crystal's structure, and relaxing or resizing it with learned potentials", "slab": {"atoms": 60, "thickness_A": 24.5, "surface_cell": {"a": 5.74, "b": 5.75, "gamma": 90.1}}}, "values": {"mean_surface_energy_J_per_m2": 1.23, "ionisation_energy_eV": [3.49, 4.98], "electron_affinity_eV": [1.37, 2.87], "ionisation_energy_hse06_eV": [4.31, 5.74], "electron_affinity_hse06_eV": [0.9, 2.33], "mean_tensile_surface_stress_averaged_over_directions_N_per_m": 1.0, "outer_atoms_move_out_from_slab_middle_A": [{"O": 0.03, "Sr": -0.16}, {"O": -0.07}]}, "ground_state": {"method": "r²SCAN", "program": "dft", "energy_above_hull_meV_per_atom": 0, "magnetic_order": "none"}, "run_times": {"this_property": ["The learned potential PET-OMat, first guess at the structure, which DFT may not use (20 atoms): 9 s on 4 vCPUs (Intel Xeon).", "The learned potential PET-OMat, screening and relaxations of candidate slabs, 3 runs (at most 128 atoms): from 1.8 min (1 face) to 14 min (15 faces) on 16 vCPUs (AMD EPYC), summing to 19 min.", "r²SCAN single point, 20 runs: from 7 s (20 atoms, 60 k-points) to 2.9 min (60 atoms, 70 k-points, cell with vacuum) on 16 vCPUs, summing to 15 min.", "r²SCAN single point (20 atoms, 48 k-points): 21 s on 4 vCPUs (AMD EPYC).", "r²SCAN relaxation in a fixed cell, 6 runs (cell with vacuum): from 27 s (40 atoms, 9 k-points, 7 steps) to 65 s (60 atoms, 12 k-points, 9 steps) on 16 vCPUs (AMD EPYC), summing to 3.9 min.", "r²SCAN single point with band energies, 3 runs (60 atoms, cell with vacuum): from 94 s (16 k-points, bands at 38 k-points) to 2.2 min (20 k-points, bands at 29 k-points) on 16 vCPUs, summing to 5.6 min.", "r²SCAN single point with band energies, 2 runs (20 atoms, bands at 1 k-point): 13 s (36 k-points) and 19 s (32 k-points) on 4 vCPUs (AMD EPYC).", "HSE06 single point with band energies (20 atoms, 32 k-points, bands at 1 k-point): 55 s on 16 vCPUs (AMD EPYC).", "HSE06 single point, 3 runs (40 atoms, cell with vacuum): from 45 s (9 k-points) to 85 s (6 k-points) on 16 vCPUs (AMD EPYC), summing to 3.5 min.", "Together these used 13 vCPU-hours.", "These runs were for 3 cuts of its faces together."]}}